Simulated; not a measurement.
{"formula": "Rb2NaScF6", "space_group": "Fm-3m", "property": "Bader charges", "method": {"name": "r²SCAN, with Bader's analysis of the density", "program": "our DFT code", "known_error": "In our tests on over 100 crystals, our DFT code's and VASP's mean charges of an element differed by 0.01 e in the median, and by about 0.3 e at most, in perchlorates, where our DFT code's match a calculation with all the electrons."}, "notes": ["A Bader charge is not an oxidation state: in a salt it's usually smaller, and in an alloy it also counts how the atoms share the space.", "Our own script averages the atoms' charges, and gives any maximum of the density on a bond between two like atoms of a non-metal or metalloid to those atoms.", "The remaining notes are on the crystal's structure and ground state.", "The gap of a halide in r²SCAN is typically 25 to 35% too narrow, by our tests."], "structure": {"cell": {"a": 8.571}, "sites": [["Rb", "8c", 0.25, 0.25, 0.25], ["Na", "4a", 0, 0, 0], ["Sc", "4b", 0.5, 0.5, 0.5], ["F", "24e", 0.2647, 0, 0]], "relaxed_in": "r²SCAN", "starting_structure": "a calculated one from the Materials Project"}, "values": {"mean_charges_e": {"Rb": 0.91, "Na": 0.9, "Sc": 2.22, "F": -0.82}, "mean_basin_volumes_Å3": {"Rb": 24.2, "Na": 7.8, "Sc": 8.0, "F": 15.5}}, "ground_state": {"method": "r²SCAN", "program": "our DFT code", "energy_above_hull_meV_per_atom": 0, "magnetic_order": "none"}, "run_times": {"this_property": ["Our DFT code, r²SCAN single point with Bader charges (10 atoms, 6×6×6 k-mesh): 8 s on 4 vCPUs (Intel Xeon)."]}}